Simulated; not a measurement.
{"formula": "Tl2Se3", "space_group": "C2/c", "property": "surface energy and band edges", "of": {"face": "(1 1 0)", "termination": "Tl, with Se at 0.49 Å beneath it as cut"}, "method": {"name": "r²SCAN+rVV10 on a slab", "program": "dft"}, "notes": ["The slab is bare and stoichiometric. A learned potential (PET-OMat) chose its cut and starting positions, from which r²SCAN+rVV10 relaxed it, with its middle held.", "The values leave out spin–orbit coupling.", "The remaining notes are on the crystal's structure and ground state.", "Without spin–orbit coupling, a narrow gap in r²SCAN+rVV10 of a compound of Sb, Te, Hg or Tl can be too wide as well as too narrow."], "caution": "Some of these results are doubtful; see the notes after them.", "values": {"surface_energy_J_per_m2": null, "ionisation_energy_eV": null, "electron_affinity_eV": null}, "structure": {"cell": {"a": 12.503, "b": 6.338, "c": 7.442, "beta": 110.74}, "sites": [["Tl", "8f", 0.1104, 0.1724, 0.4719], ["Se", "4e", 0, 0.644, 0.25], ["Se", "8f", 0.1869, 0.3373, 0.0648]], "relaxed_in": "r²SCAN+rVV10", "starting_structure": "a calculated one from the Materials Project", "slab": {"atoms": 40, "thickness_A": 22.3, "surface_cell": {"a": 7.01, "b": 7.44, "gamma": 108.4}}}, "ground_state": {"method": "r²SCAN+rVV10", "program": "dft", "energy_above_hull_meV_per_atom": 36, "magnetic_order": "none"}, "notes_on_the_results": {"notes": ["More than 3.5 Å below the face, neighbouring atoms move 0.7 Å against each other as the slab relaxes, so it may no longer be a piece of this crystal. So its figures are unreliable, and none is given as a value.", "The cut breaks 16.2 Tl–Se (3.37 to 3.48 Å) and 2.0 Se–Se (2.39 Å) bonds per nm², besides 6.1 Tl–Tl (3.51 to 3.66 Å) contacts, for the two new faces together.", "The remaining notes are on the crystal's structure and ground state.", "Learned potentials relaxed some other structures of this formula and put them higher, and DFT didn't calculate them, so one may still be lower."], "on_the_method": {"known_error": "None applies, since it gives no value."}}, "run_times": {"this_property": ["The learned potential PET-OMat, first guess at the structure, which DFT may not use (10 atoms): 7 s on 4 vCPUs (AMD EPYC).", "The learned potential PET-OMat, screening and relaxations of candidate slabs, 3 runs (at most 128 atoms): from 81 s (1 face) to 7.9 min (14 faces) on 16 vCPUs (AMD EPYC), summing to 11 min.", "r²SCAN+rVV10 relaxation in a fixed cell, 10 runs (cell with vacuum): from 40 s (30 atoms, 12 k-points, 7 steps) to 2.8 min (60 atoms, 8 k-points, 9 steps) on 16 vCPUs (AMD EPYC), summing to 14 min.", "r²SCAN+rVV10 single point, 16 runs: from 10 s (30 atoms, 6 k-points, cell with vacuum) to 86 s (40 atoms, 64 k-points, cell with vacuum) on 16 vCPUs (AMD EPYC), summing to 9.9 min.", "r²SCAN+rVV10 single point, 3 runs (10 atoms): from 21 s (128 k-points) to 25 s (112 k-points) on 4 vCPUs (AMD EPYC), summing to 69 s.", "r²SCAN+rVV10 single point with band energies, 3 runs (cell with vacuum): from 51 s (30 atoms, 20 k-points, bands at 20 k-points) to 2.2 min (60 atoms, 15 k-points, bands at 14 k-points) on 16 vCPUs (AMD EPYC), summing to 4.7 min.", "r²SCAN+rVV10 single point with band energies, 2 runs (10 atoms, bands at 1 k-point): 10 s (60 k-points) and 11 s (75 k-points) on 4 vCPUs (AMD EPYC).", "HSE06 single point with band energies (10 atoms, 60 k-points, bands at 9 k-points): 28 s on 16 vCPUs (AMD EPYC).", "HSE06 single point, 3 runs (cell with vacuum): from 44 s (20 atoms, 9 k-points) to 4.7 min (40 atoms, 6 k-points) on 16 vCPUs (AMD EPYC), summing to 7.0 min.", "Together these used 12 vCPU-hours.", "These runs were for 5 cuts of its faces together."]}}